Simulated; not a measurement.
{"fragment": "AlCl3", "formula": "AlCl3", "covered_by": "Al*, 16 in the cell, or 14.9 a nm²", "face": "RuAl(100)", "about": "Part of a network of reactions for the thermal atomic layer deposition of RuAl on itself. The slab was cut from the crystal at rev-vdW-DF2's lattice (a = 2.993 Å), and is 8.8 Å thick, with its lowest 57% of atoms held and Al outermost. In rev-vdW-DF2 it had the lowest surface energy of 8 endings of 5 low-index faces that aren't polar, each in its smallest cell, at chemical potentials midway between those of the film's equilibria with its two neighbouring solids. In rev-vdW-DF2's tests of this slab with Cl, CO and an adatom, a finer k-mesh than the energies' moved an energy of adsorption by up to 0.02 eV (0.9%), a wider cell (where the site was the same) by 0.02 eV (0.9%), and more held layers by 0.02 eV (1.2%), where the percentages are of those energies' mean size.", "method": "Plane-wave PAW DFT in our DFT code. rev-vdW-DF2 made the structures and vibrations, from starts that learned potentials proposed, and r²SCAN+rVV10, optB88-vdW and RPBE are single points on those structures. optB88-vdW is close kin to rev-vdW-DF2, so their agreement shows little. RPBE has no dispersion, so it binds large fragments too weakly, to the slab and to each other. A star marks what is adsorbed. Energies are electronic, with no zero-point energy unless they say so. PET-MAD ran with D3 dispersion. The slab is Al48Ru36, with its lowest 48 atoms held, in a cell of 1.07 nm² by 30 Å, with a dipole correction. Its k-mesh is 2×2 shifted for structures and 3×3 for energies, which are extrapolated from a Gaussian smearing of 0.2 eV. Each energy had a search for lower electronic states. rev-vdW-DF2's also tested for a magnet, and the other methods have spin only where it found one. In a bond or a structure the slab's atoms are marked (s) and the layer's (l), and z is from the slab's highest atom under the layer alone. Atoms count as bonded within 1.22 times the sum of their covalent radii plus 0.1 Å, and hollows of different stacking aren't told apart. Wavenumbers are with the slab held still, so by the reduced mass the stretch of a bond to one of its atoms is too low, by up to about half where that atom is much the lighter. The layer is held still too, so the stretch of a heavy atom's bond to one of its light atoms can be several times too low. The layer serves as the surface. Its atoms stay near their places in the lowest arrangement found in which all touch the slab, and none of the slab's moves by over about 1.8 Å. Each energy is taken against that layer alone. Whatever the equation names is added to the whole layer. Whether such a layer would form, or last at a process's temperature, isn't tested here.", "the_layer_alone_in_rev-vdW-DF2": {"copies_by_their_bonds": {"Al to 4 Al and 1 Ru": 8, "Al to 4 Al": 4, "no bond to the slab": 4}, "contacts_of_bonding_length_between_copies": {"Al–Al": 40}}, "known_errors": ["Against 9 binding energies of H, O and small molecules on Ru, Rh and Ir, derived from measurements, the mean absolute error was 0.33 eV (29% of the mean size) in rev-vdW-DF2, 0.49 (43%) in r²SCAN+rVV10, 0.33 (29%) in optB88-vdW and 0.29 (25%) in RPBE. In rev-vdW-DF2, all of them were too strong. RPBE's error is mostly that of NH₃ and two alkanes, which it binds too weakly or not at all. In rev-vdW-DF2, 7 differences between them of over 0.2 eV (0.61 on average) were 25% off, and 100% had the right sign. So rev-vdW-DF2 missed our pass mark (0.2 eV and 25%, with differences under 50% off and 85% right in sign). Trends between faces are barely tested. No measured case had a halogen, a precursor or a large ligand, or was on Mo or a compound.", "In all 26 whole reactions that were checked against tabulated enthalpies (of metal halides, carbonyls and RuO₄), all four methods put the way from the gaseous precursor to the film too far uphill, by a mean 1.6 to 1.9 eV a molecule (47% to 57% of the mean size). Their spread doesn't show this error, and how it's shared among the steps is unknown.", "That check is of clean faces. Among spectators only two values were checked, water's binding among O on Ru and CO's barrier to burning among O on Rh (with 0.44 of a layer, against the measured 0.5), and the mean absolute error was 0.18 eV (20% of the mean size) in rev-vdW-DF2, 0.33 (37%) in r²SCAN+rVV10, 0.18 (21%) in optB88-vdW and 0.27 (30%) in RPBE. These are too few for a pass.", "A lower arrangement may exist. A fragment that is no step's reactant has seldom had such a start.", "Of 161 random states and tops on covered faces, a search twice as long from another seed found one lower by over 0.1 eV for 29 (18%), by 1.12 eV at most, and only a higher one for 25. It found one for 1 of the 2 that had none.", "In 14 random cases with no spin in the narrower cells, VASP's r²SCAN+rVV10 gave the saddles' heights over their two ends within 0.008 eV of this program's on average (1.0% of their mean size), and 0.04 eV at worst."], "search": "The learned potential PET-MAD relaxed 112 starts, and then 64 changes to the lowest. The starts brought the free molecule down onto the layer, and as that could bond its centre to the surface, 48 more were docked. Another learned potential relaxed the lowest again, with more starts. DFT relaxed 5 of the proposed structures.", "reaction": "AlCl3(g) → AlCl3*", "its_energy_eV": {"covered": {"rev-vdW-DF2": -1.53, "r²SCAN+rVV10": -1.73, "optB88-vdW": -1.59, "RPBE": -0.79, "range": "0.94 eV, 67% of their mean size (0.20 eV without RPBE)", "signs": "agree"}, "clean": {"rev-vdW-DF2": -2.54, "r²SCAN+rVV10": -2.66, "optB88-vdW": -2.57, "RPBE": -1.67}}, "rise_from_the_clean_face_eV": {"rev-vdW-DF2": 1.01, "r²SCAN+rVV10": 0.93, "optB88-vdW": 0.98, "RPBE": 0.89, "range": "0.12 eV, 13% of their mean size (0.08 eV without RPBE)", "signs": "agree"}, "in_rev-vdW-DF2": {"bonded": "Al to 1 Al; Cl to 1 Al", "bonded_on_the_clean_face": "Al to 4 Al and 1 Ru; Cl to 1 Al (×3)", "bonds_to_the_slab_Å": {"Al1–Al(l)": [2.56], "Cl2–Al(l)": [2.29]}, "own_bonds_Å": {"Al1–Cl2": 2.36, "Al1–Cl3": 2.12, "Al1–Cl4": 2.18}, "bader_charge_e": "not given, as its basins were doubtful", "work_function_eV": {"the_layer_alone": 4.3, "with_it": 5.2}, "structure_Å": "Al1 0.00 0.00 5.23; Cl2 -0.46 -2.32 5.32; Cl3 0.85 0.46 7.11; Cl4 -1.97 0.88 4.94; Al(l) 1.44 0.09 3.11; Al(l) -0.43 -2.65 3.05"}, "doubts": ["Some of these results are doubtful; see the notes after them."], "notes_on_the_results": {"doubts": ["The layer itself may not last. In rev-vdW-DF2 a structure of it in which a copy rose out of contact with the slab lay 0.46 eV lower, and was set aside."]}, "run_times": ["a search for a fragment's layers with the learned potential PET-MAD (108 atoms): 731 s on 16 vCPUs (AMD EPYC).", "anneals by molecular dynamics, and relaxations with a learned potential, and not DFT (100 atoms): 118 s on one shared H100.", "relaxations with a learned potential, and not DFT, 2 runs (100 to 104 atoms): 1 to 9 s each on one shared H100.", "rev-vdW-DF2 relaxation of a slab in our DFT code, 10 runs (100 to 104 atoms): 37 to 325 s each on 16 vCPUs (AMD EPYC, Intel Xeon).", "rev-vdW-DF2 single point on a slab in our DFT code, with a search for lower electronic states, 5 runs (100 to 104 atoms): 21 to 1,519 s each on 16 vCPUs (AMD EPYC, Intel Xeon).", "a search for a fragment's poses with the learned potential PET-MAD (104 atoms): 647 s on 16 vCPUs (Intel Xeon).", "r²SCAN+rVV10 single point on a slab in our DFT code, with a search for lower electronic states, 2 runs (100 to 104 atoms): 165 to 263 s each on 16 vCPUs (AMD EPYC, Intel Xeon).", "optB88-vdW single point on a slab in our DFT code, with a search for lower electronic states, 2 runs (100 to 104 atoms): 52 to 62 s each on 16 vCPUs (AMD EPYC).", "RPBE single point on a slab in our DFT code, with a search for lower electronic states, 2 runs (100 to 104 atoms): 43 to 59 s each on 16 vCPUs (AMD EPYC, Intel Xeon).", "rev-vdW-DF2 force constants of an adsorbate by finite differences in our DFT code (104 atoms): 294 s on 16 vCPUs (AMD EPYC)."]}